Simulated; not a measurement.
{"material": "amorphous Si oxynitride with 17% N", "nominal_atomic_percent": {"N": 11.02, "O": 53.81, "Si": 35.17}, "how_its_cells_were_made": "The learned potential PET-MAD-S 1.6 cooled 6 melts of about 100 atoms (starting temperature 3800 to 4500 K) at 84 to 99 K/ps, with its pressure corrected to DFT's, to 45% of their starting temperature, and then to 300 K in a few ps. VASP, in r²SCAN+rVV10 without spin, then relaxed each glass's atoms and volume at 0 K. Springs kept the hot anions from pairing. So fast a quench leaves more disorder than a real glass has, and the composition may really crystallise or unmix.", "cells": 6, "density": {"method": "The volume that VASP's r²SCAN+rVV10 gave after the learned potential's quench.", "known_error": "It was 4% from the measured density (root mean square) in 45 oxide glasses and dense films.", "caution": "Some of these results are doubtful; see the notes after them.", "g_per_cm3": 2.41, "notes_on_the_results": {"caution": ["In cells 1 and 4, 8.3% of the volume lies over 2.2 Å from any atom, where another cell of this glass has 2%. Such holes can put the density, the conductivity and the dielectric constants far under a dense film's."]}}, "thermal_conductivity": {"method": "Calculated by the harmonic theory of Allen and Feldman, in r²SCAN+rVV10 without spin, by our plane-wave PAW DFT code. That relaxed each cell's atoms again at its volume, to 0.003 eV/Å, and found its force constants by perturbation theory, at 500 eV and Γ. They were interpolated to 4×4×4 wavevectors, with the long-ranged forces of the Born charges. A mode's diffusivity sums its couplings to the others by the heat flux, and we gave that sum's delta function a Gaussian's standard deviation of 1.5 to 1.6 meV, which is four spacings of the lower half of the modes. The modes have Bose–Einstein statistics, and the structure is frozen at every temperature. Anharmonicity, the long free paths of sound waves, any electrons' heat and a film's interfaces are left out.", "known_error": "It usually reads low, and it failed its check on films. For about 55 bulk oxide glasses at room temperature, it gave a median 0.8 of the measured value, and 0.65 to 1.1 for eight in ten. About a quarter of those were measured as diffusivities, which we multiplied by our own heat capacities. For 19 oxide and nitride films the median was 0.8 too, but that range was 0.5 to 1.6, and it predicted the changes between one laboratory's films no better than assuming none. In–Zn and In–Ga–Zn oxides read 0.45 to 0.75, and no oxide of Hf or Zr could be checked. Other temperatures are nearly unchecked, and the cold values can be much lower still, as Si₃N₄'s was at 100 K.", "numerical_tests": "In tests on three to fourteen oxide cells each, other k-points, a higher cutoff or HSE06 moved the value at 300 K by under 2%. Twice the atoms moved Al₂O₃'s by 2%, and SiO₂'s by −1 ± 8%. VASP's force constants, with our own sum, agreed within 3% in two cells.", "at_300_k_w_per_m_k": 1.0, "its_standard_error_over_the_cells": 0.03, "by_cell_at_300_k_w_per_m_k": {"1": 0.949, "2": 1.03, "3": 1.03, "4": 0.905, "5": 1.01, "6": 1.08}, "thermal_diffusivity_at_300_k_mm2_per_s": 0.573, "by_temperature_w_per_m_k": {"100 K": 0.455, "150 K": 0.661, "200 K": 0.809, "250 K": 0.918, "300 K": 1.0, "400 K": 1.11, "500 K": 1.19, "600 K": 1.23}}, "minimum_thermal_conductivity": {"method": "Cahill and Pohl's formula, for comparison, with the speeds of sound from Voigt's averages of VASP's r²SCAN+rVV10 elastic constants. For those a learned potential proposed how the ions follow a strain.", "known_error": "For about 75 oxides and nitrides, the value at 300 K was a median 1.0 times the measured one, and 0.7 to 1.6 for eight in ten. Such cells' Young's moduli average about a fifth under the measured ones, so the speeds are probably a tenth low.", "longitudinal_and_transverse_speeds_km_per_s": [6.95, 4.07], "at_300_k_w_per_m_k": 1.2, "at_high_temperature_w_per_m_k": 1.5}, "thermodynamics": {"method": "Our harmonic sums over the same r²SCAN+rVV10 modes of our DFT code, at constant volume.", "known_error": "They weren't checked against measurements. They leave out anharmonicity, expansion, the glass transition and the configurational entropy.", "heat_capacity_j_per_g_k": {"100 K": 0.236, "150 K": 0.387, "200 K": 0.517, "250 K": 0.629, "300 K": 0.723, "400 K": 0.868, "500 K": 0.967, "600 K": 1.03}, "vibrational_entropy_at_300_k_j_per_k_and_mole_of_atoms": 12.9, "zero_point_energy_mev_per_atom": 106.0}, "vibrations": {"method": "Our sums over the same harmonic r²SCAN+rVV10 modes and Allen–Feldman diffusivities of our DFT code, with the cells pooled. A participation ratio is 1 where all atoms share a mode's energy equally.", "known_error": "They weren't checked against measurements. In four cells of various glasses, VASP's wavenumbers agreed within about 5 cm⁻¹ (root mean square). So small a cell describes the lowest band poorly, and overstates a localised mode's participation ratio.", "columns": ["per cent of the modes", "their mean diffusivity in mm²/s", "per cent of the conductivity at 300 K", "their mean participation ratio at Γ", "per cent of the infrared intensity at Γ, by the Born charges of every cell"], "by_wavenumber_per_cm": {"0 to 100": [4.2, 1.097, 13.6, 0.45, 0.0], "100 to 200": [10.7, 0.842, 25.8, 0.5, 0.2], "200 to 300": [12.0, 0.676, 21.7, 0.48, 0.9], "300 to 400": [13.5, 0.538, 17.4, 0.49, 4.3], "400 to 500": [11.7, 0.38, 9.3, 0.46, 8.8], "500 to 600": [5.6, 0.352, 3.4, 0.42, 3.1], "600 to 700": [5.5, 0.382, 3.0, 0.36, 2.8], "700 to 800": [7.5, 0.311, 2.6, 0.32, 6.6], "800 to 900": [7.1, 0.178, 1.2, 0.24, 10.6], "900 to 1000": [5.2, 0.117, 0.4, 0.12, 19.1], "1000 to 1100": [7.9, 0.212, 0.8, 0.21, 27.6], "1100 to 1200": [6.2, 0.28, 0.7, 0.19, 11.4], "1200 to 1300": [2.5, 0.199, 0.1, 0.08, 3.4], "1300 to 1400": [0.2, 0.063, 0.0, 0.02, 0.7], "1400 to 1500": [0.1, 0.086, 0.0, 0.03, 0.5]}}, "dielectric_response": {"method": "Perturbation theory in r²SCAN+rVV10 by our DFT code, on a shifted 2×2×2 mesh, with the ions' part from the harmonic modes at Γ. One soft mode can dominate that part in a cell, so these are medians over every cell.", "known_error": "These weren't themselves checked against measurements. In 356 oxide cells both constants were a median 2% above those of a method in VASP, whose static constant erred by about 25% against measured oxides. That one was 1.6 to 1.8 times too high for five of nine films with much La or Zr, and only 0.4 to 0.6 of the four highest measured constants, those of Nb₂O₅, SrTa₂O₆, LaLuO₃ and a bismuth borate.", "electronic_dielectric_constant": 2.44, "static_dielectric_constant": 4.57, "mean_born_charges_e": {"N": -1.98, "O": -1.68, "Si": 3.2}}, "run_times": ["r²SCAN+rVV10 relaxation, perturbation theory with a field and Allen–Feldman sums in our DFT code, 6 runs (97 to 105 atoms): 360 to 783 s each on 16 vCPUs (AMD EPYC)."]}